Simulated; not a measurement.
{"formula": "MgMnO3", "space_group": "R-3", "property": "lattice thermal conductivity", "of": {"temperature_K": 600}, "method": {"name": "the phonons' Boltzmann equation with three-phonon, four-phonon and isotope scattering but none by spins, and wave-like tunnelling between branches, on forces from r²SCAN+U", "program": "The DFT code, phono3py 4.13 and FourPhonon 1.3, with our own scripts for the force constants", "known_error": "In our test of r²SCAN near 300 K on 44 crystals that are bonded in three dimensions, it lay typically 13% above single crystals' measured values and 50% above polycrystals', and one in ten was off by a factor of 2. None of those was a metal or a magnet, or held hydrogen."}, "notes": ["The crystal is taken as perfectly ordered, and any mixing of its elements on one kind of site, as in a solid solution, would usually lower the conductivity, and greatly if their masses differ widely.", "The conductivity is a mean over directions, for the perfect lattice as it is at 0 K, whether or not that survives to this temperature.", "The force constants were fitted to the forces in 142 randomly displaced supercells, with Born charges found by perturbation theory with PBEsol+U, on the crystal as relaxed in that, with a U of 3.9 eV on Mn.", "The forces are those of the ferromagnetic state that was calculated, at 0 K. Heat that the spins carry is left out, and so is their scattering of phonons. That scattering would lower the lattice's part, above all where the spins are disordered. In our test at 300 K, MnF₂, MnO and MnTe, and NiO and Fe₂O₃ with a U, came out at 0.7 to 1.4 times their measured conductivities, but Cr₂O₃ at 3.4 times.", "The strongest bonds set the cubic forces' share, which says little of a loosely held atom.", "The carriers' medians are weighted by the heat that each mode carries, and that of the free path needn't be the product of the other two. These medians follow whichever modes still carry the heat, so more scattering can raise them.", "Branches are counted from the lowest at each wavevector.", "The phonons' mesh has 1,089 wavevectors, and a listed mode's share of the heat is that of all its equivalent wavevectors together. The modes nearest Γ also stand for the longer waves that the mesh misses, so their shares, and those of the lowest frequencies, depend on the mesh.", "Tunnelling between branches is in the conductivity, and is left out of the shares of the heat and of the medians.", "The heat capacity and the diffusivity too are the vibrations' alone.", "Wavevectors q are in the reciprocal axes of the conventional cell.", "The remaining notes are on the crystal's structure and ground state.", "In our tests on oxides, the gap in r²SCAN with a U missed measured ones by 0.5 eV on average, and was about as often too wide as too narrow.", "r²SCAN+U can choose the wrong magnetic order, or give one to a crystal that really has none."], "caution": "The crystal's structure or ground state is in some doubt; see the notes after the results.", "values": {"conductivity_W_per_m_K": 9.9, "conductivity_by_axis_W_per_m_K": {"a": 11, "b": 11, "c": 8.1}, "isotopically_pure_conductivity_W_per_m_K": 10, "conductivity_in_100_nm_grains_W_per_m_K": 7.1, "conductivity_by_axis_within_one_100_nm_grain_W_per_m_K": {"a": 7.8, "b": 7.8, "c": 5.5}, "frequency_below_which_heat_is_carried_in_100_nm_grains_cm-1": {"50%": 143, "90%": 334}, "percent_of_heat_by_the_lowest_three_branches_in_100_nm_grains": 73, "lattice_thermal_diffusivity_mm2_per_s": 2.5, "isochoric_heat_capacity_MJ_per_m3_K": 3.89, "heat_carriers": {"median_free_path_nm": 22, "median_speed_km_per_s": 4.6, "median_lifetime_ps": 4.4, "percent_of_heat_capacity_that_carries_half_the_heat": 0.85}, "frequency_below_which_heat_is_carried_cm-1": {"50%": 117, "90%": 303}, "percent_of_heat_by_frequency_cm-1": {"0 to 50": 7, "50 to 100": 36, "100 to 150": 22, "150 to 200": 14, "200 to 250": 5, "250 to 300": 5, "300 to 350": 4, "350 to 400": 2, "over 400": 4}, "percent_of_heat_by_branch": {"1": 19, "2": 35, "3": 27, "4": 2, "5": 2, "6": 2, "7 to 30": 12}, "modes_that_carry_the_most_heat": [{"branch": 3, "at": "q = (1/11, 0, 0)", "equivalent_wavevectors": 6, "frequency_cm-1": 63, "speed_km_per_s": 8.8, "lifetime_ps": 24, "percent_of_heat": 7.8}, {"branch": 2, "at": "q = (1/11, 0, 1/3)", "equivalent_wavevectors": 6, "frequency_cm-1": 54, "speed_km_per_s": 4.9, "lifetime_ps": 44, "percent_of_heat": 4.4}, {"branch": 2, "at": "q = (1/11, 0, 0)", "equivalent_wavevectors": 6, "frequency_cm-1": 36, "speed_km_per_s": 5.0, "lifetime_ps": 40, "percent_of_heat": 4.2}, {"branch": 1, "at": "q = (0, 1/11, 1/3)", "equivalent_wavevectors": 6, "frequency_cm-1": 53, "speed_km_per_s": 4.9, "lifetime_ps": 42, "percent_of_heat": 4.1}, {"branch": 3, "at": "q = (0, 0, 1/3)", "equivalent_wavevectors": 2, "frequency_cm-1": 65, "speed_km_per_s": 7.9, "lifetime_ps": 23, "percent_of_heat": 2.6}, {"branch": 2, "at": "q = (1/11, 1/11, 0)", "equivalent_wavevectors": 6, "frequency_cm-1": 62, "speed_km_per_s": 4.9, "lifetime_ps": 23, "percent_of_heat": 1.9}, {"branch": 3, "at": "q = (1/11, 1/11, 0)", "equivalent_wavevectors": 6, "frequency_cm-1": 107, "speed_km_per_s": 8.4, "lifetime_ps": 6.8, "percent_of_heat": 1.6}, {"branch": 2, "at": "q = (0, 1/11, 1/3)", "equivalent_wavevectors": 6, "frequency_cm-1": 54, "speed_km_per_s": 4.9, "lifetime_ps": 16, "percent_of_heat": 1.6}], "heat_capacity_weighted_anharmonic_linewidth_percent_of_frequency": 1.8, "cubic_forces_at_classical_thermal_displacements_percent_of_harmonic": 18, "four_phonon_percent_of_heat_carrying_phonons_scattering": 8, "tunnelling_percent_of_conductivity": 6}, "structure": {"cell": {"a": 4.943, "c": 13.712}, "sites": [["Mg", "6c", 0, 0, 0.1407], ["Mn", "6c", 0, 0, 0.342], ["O", "18f", 0.0182, 0.3753, 0.9222]], "relaxed_in": "r²SCAN+U (U = 1.7 eV on Mn)", "starting_structure": "a calculated one from the Materials Project"}, "ground_state": {"method": "r²SCAN+U", "program": "dft", "energy_above_hull_meV_per_atom": 0, "magnetic_order": "ferromagnetic"}, "notes_on_the_results": {"notes": ["The conductivity would be 8% higher without four-phonon scattering, and unchanged in the relaxation-time approximation.", "Our own correction for the longest sound waves, which phono3py's mesh samples poorly, gives 12% of the conductivity.", "The grains' walls are taken to scatter every phonon. The conductivity in grains includes 0.56 W/(m K) of tunnelling, which was calculated again with the walls' scattering added to the modes' widths. The values by axis within one grain include tunnelling.", "Tunnelling isn't calculated again for the mean values without four-phonon scattering and with one isotope of each element, but is held at 0.56 W/(m K).", "By the fitted force constants, the lowest optical mode at Γ is 261 cm⁻¹, moving the atoms mostly along c, with 53% of its kinetic energy on Mn and 43% on Mg; and the lowest mode of the waves that double the cell, at q = (0, 0, 3/2), is 130 cm⁻¹, moving the atoms mostly perpendicular to c, with 60% of its kinetic energy on Mn and 35% on O. A mode can be low because its atoms are heavy, so these shares needn't show which atom is held most loosely.", "A separate calculation of its harmonic spectrum, by frozen waves, found no imaginary mode at its own wavevectors.", "The remaining notes are on the crystal's structure and ground state.", "Learned potentials relaxed some other structures of this formula and put them higher, and DFT didn't calculate them, so one may still be lower."]}, "run_times": {"this_property": ["Drawing of randomly displaced supercells: 1 s on 4 vCPUs (Intel Xeon).", "r²SCAN+U single point, 114 runs (spin-polarised): from 9 s (30 atoms, 18 k-points) to 26 s (50 atoms, 16 k-points) on 16 vCPUs, summing to 30 min.", "r²SCAN+U single point, 32 runs (spin-polarised): from 16 s (30 atoms, 9 k-points) to 31 s (30 atoms, 12 k-points) on 4 vCPUs (AMD EPYC), summing to 11 min.", "PBEsol+U single point, 2 runs (10 atoms, spin-polarised): 8 s (100 k-points) and 8 s (432 k-points) on 4 vCPUs (AMD EPYC).", "PBEsol+U relaxation (10 atoms, 100 k-points, spin-polarised, 5 steps): 8 s on 4 vCPUs (AMD EPYC).", "PBEsol+U single point with band energies (10 atoms, 432 k-points, bands at 142 k-points, spin-polarised): 10 s on 16 vCPUs (AMD EPYC).", "PBEsol+U single point with band energies, 2 runs (10 atoms, 432 k-points, spin-polarised): 14 s (bands at 67 k-points) and 23 s (bands at 19 k-points) on 4 vCPUs (AMD EPYC).", "PBEsol+U DFPT permittivity and Born charges with their ground state (10 atoms, 196 k-points, 256-point k-mesh for the field's response in a reduced basis, 840-point k-mesh for the sum of the electric susceptibility, spin-polarised): 2.6 min on 16 vCPUs (AMD EPYC).", "phono3py and FourPhonon, phonon Boltzmann transport with three-phonon scattering and randomly sampled four-phonon processes, after a fit of force constants to given forces (10 atoms, 1,089 three-phonon q-points): 3.4 min on 16 vCPUs (Intel Xeon).", "Together these used 10 vCPU-hours."]}}